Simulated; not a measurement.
{"formula": "Zn2GaAl2", "space_group": "C2/m", "property": "optical response and colour of a metal", "method": {"name": "r²SCAN", "program": "dft", "known_error": "In our tests on 21 metals, its reflectance near 633 nm missed the measured one by 4 percentage points in the median, but by 19 to 28 in copper, TiN and AuAl₂, and in an earlier test by 38 in VN."}, "notes": ["The spectrum is that of independent particles, without local fields or spin–orbit coupling. The free electrons' damping isn't calculated, but taken as 0.1 eV. The transitions between bands are smeared by 0.1 eV, and their lifetimes, which would smooth peaks and dips, are left out.", "A reflectance is a flat surface's at normal incidence, and the colour is that of its mirror reflection in daylight. They and ε are means over polarisations. The film is free-standing and has that mean ε, and the sunlight is AM1.5G. The sphere is far smaller than the wavelength, and a value for a range is a mean over photon energy.", "The lowest plasmon is taken as the first energy at which ε₁ rises through zero with an ε₂ under 2, or under 5 if that zero is sharp. The strongest peak of energy loss can lie far higher. Over 8 eV ε₁ often grazes zero, so the plasmon can be many eV wide, and another zero could have counted. Its energy hasn't been tested against measurement."], "values": {"unscreened_plasma_energy_of_free_electrons_eV": 9.98, "least_unscreened_plasma_energy_over_polarisations_eV": 8.74, "polarisation_of_plasmon_and_onset": "in the direction in which the crystal conducts best", "lowest_plasmon_eV": 14.07, "interband_onset_eV": null, "reflectance_percent": {"450 nm": 88, "550 nm": 88, "633 nm": 87, "650 nm": 87}, "permittivity_at_633_nm": {"ε1": -44, "ε2": 24}, "interband_ε2": {"0.5 eV": 157, "0.75 eV": 112, "1 eV": 76, "1.25 eV": 47, "1.5 eV": 31, "2 eV": 22, "3 eV": 7.3, "5 eV": 1.5}, "plasmonic_quality_−ε1/ε2_at_633_nm": 1.8, "colour_CIELAB": {"L*": 95, "a*": 0, "b*": 0, "C*": 1}, "sunlight_absorbed_by_an_opaque_piece_percent": 11, "daylight_through_a_10_nm_film_percent": 10, "width_of_hyperbolic_range_eV": 0.0, "absorption_of_a_small_sphere_in_water_um2_per_um3": {"400 to 700 nm": 3.5, "700 to 1350 nm": 1.0}, "mean_interband_ε2_from_800_to_2500_nm": 80}, "structure": {"cell": {"a": 12.072, "b": 4.825, "c": 2.811, "beta": 85.67}, "sites": [["Zn", "4i", 0.4048, 0, 0.2185], ["Ga", "2a", 0, 0, 0], ["Al", "4i", 0.2164, 0, 0.7438]], "relaxed_in": "r²SCAN", "starting_structure": "a calculated one from the Alexandria database"}, "ground_state": {"method": "r²SCAN", "program": "dft", "energy_above_hull_meV_per_atom": 105, "magnetic_order": "none"}, "notes_on_the_results": {"notes": ["The free electrons' plasma energy is 9.98 eV (10.9 along b, 10.2 at 38° from a and 8.7 at 42° from c). The plasmon is given for light polarised in the direction in which the crystal conducts best. With the transitions between bands, the lowest plasmon lies at 14.07 eV, where that polarisation's ε₁ rises through zero and ε₂, with the free electrons' part, is 0.28.", "For light polarised in the direction in which the crystal conducts best, the ε₂ of the transitions between bands is already over 1 at 0.3 eV, the lowest energy that is looked at, so no onset is given. A clear window, in which it stays under 1 just above the plasmon, is looked for only where the plasmon lies under 5 eV.", "At 633 nm, by axis, ε is −51 + 20i at 26° from a, −51 + 16i along b and −30 + 36i at 31° from c. Depending on the polarisation, the reflectance runs from 79 to 92%, a contrast of 13 points.", "The absorption of a small sphere of it in water has no strong, clear peak between 0.5 and 5 eV, but rises to 42 μm² per μm³ by 5 eV. The sphere's plasmon needs ε₁ near −3.5 and a small ε₂."]}, "run_times": {"this_property": ["r²SCAN single point with independent-particle optics (5 atoms, 768 k-points, 50 bands, k·p interpolation between the k-points): 53 s on 4 vCPUs (Intel Xeon)."]}}